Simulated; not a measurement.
{"property": "binding of a point defect to a dislocation", "host": "Si", "host_structure": "diamond-cubic", "dislocation": "Lomer edge dislocation", "burgers_vector": "1/2⟨110⟩, 3.85 Å long", "line": "⟨110⟩", "glide_plane": "{001}", "form": "5/7 ring (rings as seen along the line)", "defect": "interstitial Ag", "series": ["Interstitials at the Lomer edge dislocation in Si, by defect", "Interstitial Ag at the dislocations of Si, by dislocation", "Interstitial Ag at the Lomer edge dislocation in diamond-cubic elements, by host"], "definition": "The defect's energy in the perfect crystal less that at its best place found at the core, each over the same cell without it, so that a positive value means attraction. The defect is defined by the atoms added and removed, and may take any shape. The main value has the Fermi level at the middle of each method's own gap, and on each side the charge that HSE06 makes stable there, among those found. The cores' own bands keep their filling.", "cell": "A periodic cell of 560 atoms, 15.4 Å long along the line, has two straight dislocations of opposite sign. Each lies 19 Å from the nearest other, and the cell was strained to cancel its mean stress, except along the line. One dislocation takes the defect.", "method": "Plane-wave PAW DFT in our DFT code, at 0 K, with no vibrations or spin–orbit coupling. Every run has a cutoff of 330 eV (the middle of its fade, and below the program's default for many elements) and Gaussian smearing of 0.01 eV. r²SCAN relaxed the structures, at its own lattice. The values in HSE06 and a dielectric-dependent r²SCAN hybrid (8.5% exact exchange, which is 1/ε∞ in r²SCAN) are single points on those. Each supercell's energy follows our DFT code's search for lower electronic states, magnetic ones included. The reference is a perfect supercell of 576 atoms with the same length along the line. Forces are under 0.02 eV/Å, at the k-point (¼, ¼, ¼). Charged cells have Kumagai and Oba's correction, with r²SCAN's static permittivity (a mean of 11.7), and the two cells are aligned by the potential at the atoms farthest from the cores. A charge counts only where our own test finds its carriers bound to the defect, and not spread through the cell or along a core. A carrier that only a hybrid's own relaxation would trap is missed.", "search": "At the core the learned potential PET-MAD made 96 relaxations, from unlike hollows and other places and from random leaps. At each charge of the main search another learned potential relaxed 76 starts. In 144 more in all, the interstitial had changed places with a near atom. DFT relaxed 13 structures: the lowest of those, and at other charges its own lowest. The perfect crystal was searched likewise, with 3 in DFT.", "known_errors": "This kind of calculation missed its small check against measurements. In Si, r²SCAN binds neutral O 44% and neutral B 90% more strongly than measured, and neutral Au 53% more weakly, though measurements average over sites. A weaker check of sites, mostly against images of nitride alloys, passed with 9 of 10: in eight cases in GaN, AlN and diamond (four from one experiment) r²SCAN puts the solute on the observed side of the core, as its size alone would, and in GaN it picks the dislocation that gathers more Al, but not the one that gathers more Mg. Binding energies in other hosts, and the charge levels, are unchecked. In 15 repeats, a cell with 1.8 times the atoms changed r²SCAN's binding by 0.025 eV (3%) on average, and by up to 0.08 eV (20%) for a charged dopant in GaAs. In 5, a longer line changed it by 0.016 eV (1%) on average. In 29 random cases, two searches from different seeds, one twice as wide and neither with exchanges of atoms, gave main values within 0.05 eV in 25. For a vacancy and an interstitial in SiC they differed by 0.6 and 0.7 eV (19 and 66%). In 6 cases the energy at some charge differed by over 0.1 eV, so the other charges and the levels are less sure. On 67 bindings in 14 semiconductors, r²SCAN in VASP differed by 0.024 eV (2%) on average, and at most by 0.18 eV (43%), for Cu in InP. That leaves out five in which VASP ended in another spin state, and those in which it gave no value. In 58 tests of r²SCAN, PBEsol and RPBE on small cells, these settings gave forces within 0.5% of those at 600 eV with the default cores.", "doubts": ["Some of these results are doubtful; see the notes after them."], "charge": {"at_the_core": 1, "in_the_perfect_crystal": 1}, "binding_energy_eV": {"r²SCAN": 1.28, "HSE06": 1.27, "dielectric-dependent r²SCAN hybrid": 1.28}, "agreement": "All find attraction. They span 0.01 eV, or 1% of their mean size.", "by_charge": {"+3": {"r²SCAN at the core": "leaves holes in a band", "r²SCAN in the perfect crystal": "not calculated"}, "+1": {"r²SCAN at the core": "7 Si at 2.53–2.96 Å, 0.0 μB", "r²SCAN in the perfect crystal": "10 Si at 2.50–2.79 Å, 0.0 μB", "binding_eV": {"r²SCAN": 1.28, "HSE06": 1.27}}, "0": {"r²SCAN at the core": "10 Si at 2.65–3.25 Å, 1.0 μB", "r²SCAN in the perfect crystal": "leaves electrons in a band"}, "−1": {"r²SCAN at the core": "10 Si at 2.70–3.11 Å, 0.0 μB, but not stable while the clean core is neutral, so the core itself may hold these carriers", "r²SCAN in the perfect crystal": "not calculated"}, "−3": {"r²SCAN at the core": "leaves electrons in a band", "r²SCAN in the perfect crystal": "not calculated"}}, "charge_levels": {"about": "Transitions between the charges that count, in eV above the perfect crystal's valence edge, so with no shallow, hydrogen-like ones. HSE06 has only the charges that r²SCAN makes stable in or near its gap, at the core or in the crystal. The core's are given only within the window in which the clean core stays neutral, as judged by the clean array's bands and by opening a bond to trap two carriers.", "r²SCAN": {"crystal's_gap": 0.77, "in_the_perfect_crystal": "none found", "window": [0.21, 0.54], "at_the_core": {"+1/0": 0.47}, "binding_eV_with_the_Fermi_level_at_the_window's_ends": [1.28, 1.35]}, "HSE06": {"crystal's_gap": 1.15, "in_the_perfect_crystal": "none found", "window": [0.23, 0.93], "at_the_core": {"+1/0": 0.79}, "binding_eV_with_the_Fermi_level_at_the_window's_ends": [1.27, 1.43]}}, "by_place": {"about": "r²SCAN's binding at each unlike place that it relaxed, with the charge +1 there and in the perfect crystal. ", "columns": ["x from the core's middle (Å)", "y", "the clean site's volume (% over the crystal's)", "nearest atoms", "binding (eV)"], "rows": [[0.0, -0.8, 8.6, "7 Si at 2.53–2.96 Å", 1.28], [0.0, -0.6, 8.1, "7 Si at 2.56–2.96 Å", 1.24]]}, "structures_in_r²SCAN": {"about": "Of the main states. Atoms are given in Å from the guest, with z along the line, and at the core y normal to {001}. The crystal's nearest neighbours are 2.36 Å apart. An interstitial's clean site is the six nearest atoms of the clean cell. A Löwdin charge depends on its basis, and suits only a comparison of the two places.", "clean_core": {"period_ang": 3.85, "in_7.70_ang_of_line": {"rings_of_3_4_5_or_7_atoms": {"5": 4, "7": 4}, "atoms_without_their_four_usual_neighbours": {}}, "shortest_and_longest_bonds_ang": {"Si–Si": [2.27, 2.56]}, "least_and_greatest_bond_angle_deg": [96, 129]}, "at_the_core": {"ang_from_the_core's_middle": 0.8, "side": "away from the extra half-plane (stretched)", "clean_site's_Voronoi_volume_percent_over_the_crystal's": 8.6, "electron's_potential_energy_at_the_clean_site_over_the_far_atoms'_eV": -0.23, "nearest_atoms": "7 Si at 2.53–2.96 Å", "host_atoms_that_moved_over_0.3_bonds": 0, "Lowdin_charge_e": 0.74, "moment_added_to_the_cell_muB": 0.0, "charge_correction_eV": 0.06, "atoms": ["Ag 0.00 0.00 0.00", "Si 0.00 -2.37 -0.86", "Si -1.24 2.13 1.06", "Si 1.24 2.13 1.06", "Si 2.37 -1.03 -0.86", "Si -2.38 -1.03 -0.86", "Si 2.74 0.33 1.08", "Si -2.74 0.33 1.08", "Si 1.19 2.08 -2.78", "Si -1.20 2.08 -2.78", "Si 0.00 -2.25 2.98", "Si 1.70 3.34 -0.88", "Si -1.70 3.34 -0.88", "Si 2.68 0.31 -2.80", "Si -2.68 0.31 -2.80", "Si 2.28 -1.04 2.99", "Si -2.28 -1.04 2.99", "Si 0.00 -3.77 1.10"]}, "in_the_perfect_crystal": {"nearest_atoms": "10 Si at 2.50–2.79 Å", "host_atoms_that_moved_over_0.3_bonds": 0, "Lowdin_charge_e": 0.88, "moment_added_to_the_cell_muB": 0.0, "charge_correction_eV": 0.06, "atoms": ["Ag 0.00 0.00 0.00", "Si 1.18 -0.84 -2.03", "Si 0.00 2.50 0.00", "Si -2.35 -0.83 0.00", "Si 1.18 -0.83 2.04", "Si 1.14 1.60 -1.96", "Si -1.13 -1.61 -1.96", "Si -2.27 1.60 0.00", "Si 1.14 1.60 1.97", "Si -1.13 -1.61 1.97", "Si 2.27 -1.61 0.00"]}}, "notes_on_the_results": {"doubts": ["So whatever happens over about 5 Å from a core may owe more to the cell than to a lone dislocation."]}, "run_times": ["r²SCAN relaxation of the host alone in the dipole's cell, with a search for lower electronic states, in our DFT code (560 atoms): 302 s on 32 vCPUs (AMD EPYC).", "a search of a defect's sites and shapes, with the learned potential PET-MAD, 2 runs (560 to 576 atoms): 388 to 507 s each on 16 vCPUs (AMD EPYC).", "r²SCAN relaxation of the defect in the dipole's cell, with a search for lower electronic states, in our DFT code, 4 runs (561 atoms): 497 to 599 s each on 32 vCPUs (AMD EPYC).", "relaxations with a learned potential, and not DFT, 13 runs (561 to 577 atoms): 6 to 18 s each on one shared H100.", "r²SCAN relaxation of the defect in the dipole's cell, with a search for lower electronic states, in our DFT code, 9 runs (561 atoms): 33 to 72 s each on one H100.", "HSE06 single point of the defect in the dipole's cell, with a search for lower electronic states, in our DFT code, 3 runs (561 atoms): 49 to 61 s each on one H100.", "HSE06 single point of the host alone in the dipole's cell, with a search for lower electronic states, in our DFT code (560 atoms): 49 s on one H100.", "r²SCAN relaxation of carriers that the clean core traps, in the dipole's cell, with a search for lower electronic states, in our DFT code, 2 runs (560 atoms): 529 to 591 s each on 32 vCPUs (AMD EPYC).", "dielectric-dependent r²SCAN hybrid single point of the defect in the dipole's cell, with a search for lower electronic states, in our DFT code (561 atoms): 62 s on one H100.", "dielectric-dependent r²SCAN hybrid single point of the host alone in the dipole's cell, with a search for lower electronic states, in our DFT code (560 atoms): 56 s on one H200.", "r²SCAN relaxation of the host alone in the perfect supercell, with a search for lower electronic states, in our DFT code (576 atoms): 321 s on 32 vCPUs (AMD EPYC).", "r²SCAN relaxation of the defect in the perfect supercell, with a search for lower electronic states, in our DFT code, 3 runs (577 atoms): 418 to 653 s each on 32 vCPUs (AMD EPYC).", "HSE06 single point of the defect in the perfect supercell, with a search for lower electronic states, in our DFT code (577 atoms): 51 s on one H200.", "HSE06 single point of the host alone in the perfect supercell, with a search for lower electronic states, in our DFT code (576 atoms): 47 s on one H100.", "dielectric-dependent r²SCAN hybrid single point of the defect in the perfect supercell, with a search for lower electronic states, in our DFT code (577 atoms): 65 s on one H200.", "dielectric-dependent r²SCAN hybrid single point of the host alone in the perfect supercell, with a search for lower electronic states, in our DFT code (576 atoms): 56 s on one H200."]}